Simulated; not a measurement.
{"material": "amorphous Zn₄₂Sn₂₇Ge₁₈Al₁₃ oxide", "nominal_atomic_percent": {"Al": 5.17, "Ge": 7.16, "O": 60.24, "Sn": 10.74, "Zn": 16.7}, "how_its_cells_were_made": "The learned potential PET-MAD-S 1.6 cooled 6 melts of about 101 atoms (starting temperature 2900 to 3800 K) at 64 to 84 K/ps, with its pressure corrected to DFT's, to 45% of their starting temperature, and then to 300 K in a few ps. VASP, in r²SCAN+rVV10 without spin, then relaxed each glass's atoms and volume at 0 K. Springs kept the hot anions from pairing. So fast a quench leaves more disorder than a real glass has, and the composition may really crystallise or unmix.", "cells": 6, "density": {"method": "The volume that VASP's r²SCAN+rVV10 gave after the learned potential's quench.", "known_error": "It was 4% from the measured density (root mean square) in 45 oxide glasses and dense films.", "g_per_cm3": 5.46}, "thermal_conductivity": {"method": "Calculated by the harmonic theory of Allen and Feldman, in r²SCAN+rVV10 without spin, by our plane-wave PAW DFT code. That relaxed each cell's atoms again at its volume, to 0.003 eV/Å, and found its force constants by perturbation theory, at 500 eV and Γ. They were interpolated to 4×4×4 wavevectors, with the long-ranged forces of the Born charges. A mode's diffusivity sums its couplings to the others by the heat flux, and we gave that sum's delta function a Gaussian's standard deviation of 1 to 1.1 meV, which is four spacings of the lower half of the modes. The modes have Bose–Einstein statistics, and the structure is frozen at every temperature. Anharmonicity, the long free paths of sound waves, any electrons' heat and a film's interfaces are left out.", "known_error": "It usually reads low, and it failed its check on films. For about 55 bulk oxide glasses at room temperature, it gave a median 0.8 of the measured value, and 0.65 to 1.1 for eight in ten. About a quarter of those were measured as diffusivities, which we multiplied by our own heat capacities. For 19 oxide and nitride films the median was 0.8 too, but that range was 0.5 to 1.6, and it predicted the changes between one laboratory's films no better than assuming none. In–Zn and In–Ga–Zn oxides read 0.45 to 0.75, and no oxide of Hf or Zr could be checked. Other temperatures are nearly unchecked, and the cold values can be much lower still, as Si₃N₄'s was at 100 K.", "numerical_tests": "In tests on three to fourteen oxide cells each, other k-points, a higher cutoff or HSE06 moved the value at 300 K by under 2%. Twice the atoms moved Al₂O₃'s by 2%, and SiO₂'s by −1 ± 8%. VASP's force constants, with our own sum, agreed within 3% in two cells.", "cautions": ["Some of these results are doubtful; see the notes after them."], "at_300_k_w_per_m_k": 0.781, "its_standard_error_over_the_cells": 0.02, "by_cell_at_300_k_w_per_m_k": {"1": 0.786, "2": 0.811, "3": 0.779, "4": 0.755, "5": 0.718, "6": 0.835}, "thermal_diffusivity_at_300_k_mm2_per_s": 0.307, "by_temperature_w_per_m_k": {"100 K": 0.433, "150 K": 0.573, "200 K": 0.668, "250 K": 0.734, "300 K": 0.781, "400 K": 0.839, "500 K": 0.871, "600 K": 0.89}, "notes_on_the_results": {"cautions": ["In cell 2, some interpolated modes away from Γ are imaginary, and are left out."]}}, "minimum_thermal_conductivity": {"method": "Cahill and Pohl's formula, for comparison, with the speeds of sound from Voigt's averages of VASP's r²SCAN+rVV10 elastic constants. For those a learned potential proposed how the ions follow a strain.", "known_error": "For about 75 oxides and nitrides, the value at 300 K was a median 1.0 times the measured one, and 0.7 to 1.6 for eight in ten. Such cells' Young's moduli average about a fifth under the measured ones, so the speeds are probably a tenth low.", "longitudinal_and_transverse_speeds_km_per_s": [5.34, 2.74], "at_300_k_w_per_m_k": 1.0, "at_high_temperature_w_per_m_k": 1.1}, "thermodynamics": {"method": "Our harmonic sums over the same r²SCAN+rVV10 modes of our DFT code, at constant volume.", "known_error": "They weren't checked against measurements. They leave out anharmonicity, expansion, the glass transition and the configurational entropy.", "heat_capacity_j_per_g_k": {"100 K": 0.199, "150 K": 0.293, "200 K": 0.367, "250 K": 0.424, "300 K": 0.466, "400 K": 0.522, "500 K": 0.554, "600 K": 0.574}, "vibrational_entropy_at_300_k_j_per_k_and_mole_of_atoms": 19.9, "zero_point_energy_mev_per_atom": 70.1}, "vibrations": {"method": "Our sums over the same harmonic r²SCAN+rVV10 modes and Allen–Feldman diffusivities of our DFT code, with the cells pooled. A participation ratio is 1 where all atoms share a mode's energy equally.", "known_error": "They weren't checked against measurements. In four cells of various glasses, VASP's wavenumbers agreed within about 5 cm⁻¹ (root mean square). So small a cell describes the lowest band poorly, and overstates a localised mode's participation ratio.", "columns": ["per cent of the modes", "their mean diffusivity in mm²/s", "per cent of the conductivity at 300 K", "their mean participation ratio at Γ", "per cent of the infrared intensity at Γ, by the Born charges of every cell"], "by_wavenumber_per_cm": {"0 to 50": [1.5, 0.915, 5.9, 0.14, 0.3], "50 to 100": [7.8, 0.482, 16.2, 0.26, 1.1], "100 to 150": [10.6, 0.405, 18.1, 0.31, 1.9], "150 to 200": [9.4, 0.368, 14.2, 0.39, 3.3], "200 to 250": [8.4, 0.32, 10.7, 0.4, 5.6], "250 to 300": [7.7, 0.275, 8.1, 0.39, 5.5], "300 to 350": [6.7, 0.225, 5.4, 0.36, 6.6], "350 to 400": [5.7, 0.193, 3.7, 0.3, 6.5], "400 to 450": [5.6, 0.198, 3.5, 0.28, 9.1], "450 to 500": [5.8, 0.214, 3.6, 0.25, 10.4], "500 to 550": [5.4, 0.225, 3.2, 0.25, 11.1], "550 to 600": [5.2, 0.198, 2.5, 0.21, 7.5], "600 to 650": [4.1, 0.164, 1.5, 0.15, 6.3], "650 to 700": [4.0, 0.157, 1.2, 0.15, 7.2], "700 to 750": [4.2, 0.128, 0.9, 0.13, 6.6], "750 to 800": [3.7, 0.114, 0.6, 0.11, 4.8], "800 to 850": [2.8, 0.102, 0.4, 0.08, 3.8], "850 to 900": [1.1, 0.075, 0.1, 0.05, 1.6], "900 to 950": [0.3, 0.045, 0.0, 0.03, 0.9], "950 to 1000": [0.1, 0.018, 0.0, null, 0.0]}}, "dielectric_response": {"method": "Perturbation theory in r²SCAN+rVV10 by our DFT code, on a shifted 2×2×2 mesh, with the ions' part from the harmonic modes at Γ. One soft mode can dominate that part in a cell, so these are medians over every cell.", "known_error": "These weren't themselves checked against measurements. In 356 oxide cells both constants were a median 2% above those of a method in VASP, whose static constant erred by about 25% against measured oxides. That one was 1.6 to 1.8 times too high for five of nine films with much La or Zr, and only 0.4 to 0.6 of the four highest measured constants, those of Nb₂O₅, SrTa₂O₆, LaLuO₃ and a bismuth borate.", "electronic_dielectric_constant": 3.79, "static_dielectric_constant": 13.1, "mean_born_charges_e": {"Al": 2.86, "Ge": 3.45, "O": -1.98, "Sn": 3.96, "Zn": 2.19}}, "run_times": ["r²SCAN+rVV10 relaxation, perturbation theory with a field and Allen–Feldman sums in our DFT code, 6 runs (98 to 103 atoms): 552 to 655 s each on 16 vCPUs (AMD EPYC)."]}